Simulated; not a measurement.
{"formula": "NaBaP", "space_group": "P-62m", "property": "Seebeck coefficient against doping and temperature", "of": {"carriers": "holes"}, "method": {"name": "Boltzmann equation at a constant relaxation time, on HSE06's bands with spin–orbit coupling, as our own script fitted them to its levels and r²SCAN's", "program": "The DFT code and BoltzTraP2 26.3.1", "known_error": "In our only tests with gaps over 1 eV in r²SCAN, on three oxides and TiCoSb, whose gaps reach 2.2 eV, it fell short of all 14 measured coefficients, typically by a third."}, "notes": ["BoltzTraP2 interpolated the bands from 63 k-points that symmetry leaves distinct, and misses further points near the edges by about 4 meV.", "Each mass is that of one parabolic band with as many holes and the same conductivity or Seebeck coefficient.", "The values without an axis are for grains of all orientations side by side.", "While one sign of carrier conducts, the coefficient depends on how the relaxation time changes with energy, and not on its length. The second set of values has scattering in proportion to the density of states, which in doped crystals missed measurements by more, nearly always falling short, and sometimes had the wrong sign.", "Doping only moves the Fermi level in the static crystal's bands, which is crude at 10²¹ per cm³. Phonon drag and polarons are left out, and whether the crystal can be so doped or so heated isn't calculated.", "The remaining notes are on the crystal's structure and ground state.", "The gap in r²SCAN+rVV10 is typically 20 to 30% too narrow, by our tests."], "caution": "Some of these results are doubtful; see the notes after them.", "structure": {"cell": {"a": 7.902, "c": 4.67}, "sites": [["Na", "3f", 0.2417, 0, 0], ["Ba", "3g", 0.5859, 0, 0.5], ["P", "1b", 0, 0, 0.5], ["P", "2c", "1/3", "2/3", 0]], "relaxed_in": "r²SCAN+rVV10", "starting_structure": "a measured one from the Crystallography Open Database"}, "values": {"net_doping_per_cm3": [1e+18, 1e+19, 1e+20, 1e+21], "seebeck_coefficient_microvolt_per_K": {"300 K": [406, 215, 77, 51], "600 K": [532, 338, 176, 104], "900 K": [649, 452, 272, 153]}, "seebeck_coefficient_with_scattering_by_density_of_states_microvolt_per_K": {"300 K": [348, 162, 21, -78], "600 K": [449, 254, 78, -56], "900 K": [533, 336, 146, -12]}, "seebeck_coefficient_by_axis_microvolt_per_K": {"a": {"300 K": [408, 218, 82, 42], "600 K": [538, 344, 182, 108], "900 K": [656, 460, 278, 157]}, "c": {"300 K": [405, 214, 74, 55], "600 K": [529, 335, 172, 103], "900 K": [645, 449, 268, 151]}}, "conductivity_over_relaxation_time_1e18_per_ohm_m_s": {"300 K": [0.067, 0.65, 5.1, 17], "600 K": [0.044, 0.43, 3.4, 15], "900 K": [0.025, 0.25, 2.2, 14]}, "conductivity_over_relaxation_time_by_axis_1e18_per_ohm_m_s": {"a": {"300 K": [0.03, 0.3, 2.4, 8.3], "600 K": [0.021, 0.2, 1.7, 7.7], "900 K": [0.012, 0.12, 1.1, 7.0]}, "c": {"300 K": [0.14, 1.4, 10, 33], "600 K": [0.092, 0.89, 7.0, 30], "900 K": [0.051, 0.51, 4.5, 27]}}, "undoped_seebeck_coefficient_microvolt_per_K": {"900 K": -359}, "undoped_seebeck_coefficient_with_scattering_by_density_of_states_microvolt_per_K": {"900 K": -542}, "undoped_seebeck_coefficient_by_axis_microvolt_per_K": {"a": {"900 K": -451}, "c": {"900 K": -303}}, "undoped_conductivity_over_relaxation_time_1e18_per_ohm_m_s": {"900 K": 0.00026}, "undoped_conductivity_over_relaxation_time_by_axis_1e18_per_ohm_m_s": {"a": {"900 K": 0.00015}, "c": {"900 K": 0.00049}}, "undoped_carriers_of_each_sign_per_cm3": {"900 K": 3200000000000000.0}, "fermi_level_below_the_valence_band_top_eV": {"300 K": [-0.06, 0.01, 0.13, 0.27], "600 K": [-0.19, -0.07, 0.07, 0.24], "900 K": [-0.38, -0.2, -0.01, 0.2]}, "conductivity_mass_in_electron_masses": {"300 K": [0.42, 0.43, 0.56, 1.7], "600 K": [0.63, 0.65, 0.82, 1.8], "900 K": [1.1, 1.1, 1.3, 2.1]}, "seebeck_mass_in_electron_masses": {"300 K": [0.51, 0.51, 0.57, 1.7], "600 K": [0.67, 0.69, 0.83, 1.9], "900 K": [1.1, 1.1, 1.3, 2.1]}, "highest_power_factor_over_relaxation_time_1e10_W_per_m_K2_s": {"300 K": 4.4, "600 K": 17, "900 K": 32}, "doping_at_that_power_factor_per_cm3": {"300 K": 7e+20, "600 K": 1e+21, "900 K": 1e+21}, "seebeck_coefficient_at_that_power_factor_microvolt_per_K": {"300 K": 55, "600 K": 104, "900 K": 153}, "with_a_coefficient_of_at_least_100_microvolt_per_K": {"highest_power_factor_over_relaxation_time_1e10_W_per_m_K2_s": {"300 K": 3.4}, "doping_at_that_power_factor_per_cm3": {"300 K": 3e+19}, "seebeck_coefficient_at_that_power_factor_microvolt_per_K": {"300 K": 140}}, "gap_of_these_bands_eV": 1.56}, "ground_state": {"method": "r²SCAN+rVV10", "program": "dft", "energy_above_hull_meV_per_atom": 0, "magnetic_order": "none"}, "notes_on_the_results": {"notes": ["The bands are r²SCAN's, corrected by a fit to HSE06's own levels at 39 k-points. Near the edges the fit misses a point that is left out of it by about 4 meV, on average.", "The bands have a gap of 1.56 eV, against a gap of 1.24 eV in r²SCAN with spin–orbit coupling.", "Within 0.3 eV of their top, the valence bands have maxima at Γ (one valley), at a point near k = (0.5, 0, 0.1) (6 valleys, in one spin–orbit branch, 0.22 eV lower) and at M (one valley, in one spin–orbit branch, 0.25 eV lower). Here k is in the reciprocal axes of the conventional cell. Valleys with a barrier of under 15 meV between them count as one. Where the coupling parts the spins, a valley that is named for a point may lie beside it.", "The undoped values hang on the gap, and the coefficient above all on the assumption that electrons and holes have the same relaxation time. At 900 K they hold only for a perfect crystal, since a real one's defects can outnumber so few carriers. At 900 K the coefficient can be tens of μV/K off, since the sums count no state over 18 kT from the Fermi level. At 300 and 600 K the gap is too wide for the sums to give them.", "The highest power factor is sought among the dopings of 10¹⁷ to 10²¹ per cm³ that give the coefficient the carriers' own sign, and leave the Fermi level within 0.5 eV of the gap. At 600 and 900 K it is still rising at one of those limits. At 300 K its coefficient is under 100 μV/K in size, so the carriers' own conduction of heat would leave a poor thermoelectric."]}, "run_times": {"this_property": ["r²SCAN single point, 2 runs (9 atoms): 6 s (45 k-points) and 11 s (200 k-points) on 4 vCPUs (AMD EPYC).", "r²SCAN single point with band energies, 2 runs (9 atoms, 45 k-points): 8 s (bands at 3 k-points) and 15 s (bands at 52 k-points) on 4 vCPUs (AMD EPYC).", "r²SCAN+SOC single point with band energies, 3 runs (9 atoms, 45 k-points): from 9 s (bands at 25 k-points) to 19 s (bands at 43 k-points) on 16 vCPUs (AMD EPYC), summing to 42 s.", "r²SCAN+SOC single point with band energies, 2 runs (9 atoms, 45 k-points): 16 s (bands at 4 k-points) and 17 s (bands at 9 k-points) on 4 vCPUs (AMD EPYC).", "Gaussian-process model of a hybrid's correction to the bands, 3 runs: 2 s each on 4 vCPUs (AMD EPYC), summing to 6 s.", "HSE06+SOC single point with band energies, 2 runs (9 atoms, 36 k-points, light settings): 2.6 min (bands at 12 k-points) and 5.7 min (bands at 18 k-points) on 16 vCPUs (AMD EPYC).", "BoltzTraP2, band interpolation and Boltzmann transport (9 atoms, 20 bands, 63 irreducible k-points): 5 s on 4 vCPUs (AMD EPYC).", "BoltzTraP2, band interpolation and search for valleys (9 atoms, 20 bands, 63 irreducible k-points): 3 s on 4 vCPUs (AMD EPYC).", "Together these used 2.5 vCPU-hours."]}}